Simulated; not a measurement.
{"formula": "Ti3Au5", "space_group": "P4/mmm", "property": "magnetic ground state among collinear orders", "method": {"name": "r²SCAN", "program": "dft", "known_error": "On metals with no moment on V to Ni or in an f shell in our tests, it told rightly whether a magnet has a net moment or is an antiferromagnet in 4 of 7, gave moments to 7 of 18 that have no magnetic order, and made weak magnets' moments several times too large. Its competing phases and elements may have used any of our builds. Put on one zero, their energies agreed within 0.13 meV per atom in nine of ten, but about one magnetic run in fifty ended in another state."}, "notes": ["The moments are spins alone, and a site's is that within a sphere whose radius is about 0.4 of its atom's shortest bond.", "A label such as Ti1 counts that element's sites, in the structure's order.", "The values with spin–orbit coupling rest on a further run, with no atom moved and the spins started along c. All the others leave it out.", "The polarisation is averaged over about 0.1 eV.", "r²SCAN can give a metal moments that are too large, or that the real one lacks, and can choose the wrong order."], "caution": "Some of these results are doubtful; see the notes after them.", "structure": {"cell": {"a": 3.429, "c": 11.54}, "sites": [["Ti", "1a", 0, 0, 0], ["Ti", "2h", 0.5, 0.5, 0.3724], ["Au", "1b", 0, 0, 0.5], ["Au", "2g", 0, 0, 0.2514], ["Au", "2h", 0.5, 0.5, 0.1216]], "relaxed_in": "r²SCAN", "starting_structure": "a calculated one from the Alexandria database"}, "values": {"magnetic_order": "ferrimagnetic", "kind_of_order_is_decided_in_this_method": true, "net_moment_μB_per_formula_unit": 1.28, "magnetisation_T": 0.11, "site_moments_μB": {"Ti1": -0.6, "Ti2": 0.78, "Au1": 0.08}, "spin_polarisation_at_fermi_level_percent": 2, "with_spin_orbit": {"sizes_of_spin_moments_μB": {"Ti": {"from": 0.56, "to": 0.71}}, "net_spin_moment_μB_per_formula_unit": 1.14}, "without_it_on_the_same_k_points": {"sizes_of_spin_moments_μB": {"Ti": {"from": 0.59, "to": 0.74}}, "net_spin_moment_μB_per_formula_unit": 1.18}, "list_of_orders": [{"order": "the ground state's order (spins opposed in none of the Ti2–Ti2 pairs at 2.94 Å, none of the Ti1–Ti1 pairs at 3.43 Å, none of the Ti2–Ti2 pairs at 3.43 Å and all of the Ti1–Ti2 pairs at 4.93 Å)", "energy_meV_per_magnetic_atom": -9.8}, {"order": "parallel spins", "energy_meV_per_magnetic_atom": 0}, {"order": "spins opposed in none of the Ti2–Ti2 pairs at 2.94 Å, half of the Ti1–Ti1 pairs at 3.43 Å, half of the Ti2–Ti2 pairs at 3.43 Å and half of the Ti1–Ti2 pairs at 4.93 Å", "energy_meV_per_magnetic_atom": 9.9}, {"order": "spins opposed in all of the Ti2–Ti2 pairs at 2.94 Å, none of the Ti1–Ti1 pairs at 3.43 Å, none of the Ti2–Ti2 pairs at 3.43 Å and all of the Ti1–Ti2 pairs at 4.93 Å (0.5 μB on Ti)", "energy_meV_per_magnetic_atom": 35}]}, "ground_state": {"method": "r²SCAN", "program": "dft", "energy_above_hull_meV_per_atom": 30}, "notes_on_the_results": {"notes": ["By their coarse meshes of k-points, the list's energies can be several meV off.", "Spins are parallel out to 4.85 Å, and opposed in all of the Ti1–Ti2 pairs at 4.93 Å and in none of the Ti2–Ti2 pairs at 5.67 Å.", "This is the lowest state found from ten collinear starts. The list's distances and energies, per Ti, are from rougher runs with fewer k-points, on the structure relaxed from parallel spins. With the full k-points, and relaxed only where that promised a gain, this state lies 11.7 meV per Ti below parallel spins. Relaxing this order promised next to no gain, so its structure is the one to which the parallel start relaxed. The list leaves out further states, from +27 up."]}}